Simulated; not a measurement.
{"formula": "LaGeF", "space_group": "Cmcm", "property": "Bader charges", "method": {"name": "r²SCAN, with Bader's analysis of the density", "program": "our DFT code", "known_error": "In our tests on over 100 crystals, our DFT code's and VASP's mean charges of an element differed by 0.01 e in the median, and by about 0.3 e at most, in perchlorates, where our DFT code's match a calculation with all the electrons."}, "notes": ["A Bader charge is not an oxidation state: in a salt it's usually smaller, and in an alloy it also counts how the atoms share the space.", "Our own script averages the atoms' charges, and gives any maximum of the density on a bond between two like atoms of a non-metal or metalloid to those atoms.", "Electrons between the atoms, as in an electride, count as an atom's unless the density has a maximum there."], "caution": "The crystal's structure or ground state is in some doubt; see the notes after the results.", "structure": {"cell": {"a": 4.202, "b": 14.097, "c": 4.021}, "sites": [["La", "4c", 0, 0.1379, 0.25], ["Ge", "4c", 0, 0.4485, 0.25], ["F", "4c", 0, 0.745, 0.25]], "relaxed_in": "r²SCAN", "starting_structure": "a calculated one from the Alexandria database"}, "values": {"mean_charges_e": {"La": 1.82, "Ge": -0.97, "F": -0.85}, "mean_basin_volumes_Å3": {"La": 20.7, "Ge": 25.9, "F": 13.0}}, "ground_state": {"method": "r²SCAN", "program": "our DFT code", "energy_above_hull_meV_per_atom": 0, "magnetic_order": "none"}, "notes_on_the_results": {"notes": ["The remaining notes are on the crystal's structure and ground state.", "The ground state's bands, in r²SCAN, touch or overlap only slightly, and that functional can close a real gap."]}, "run_times": {"this_property": ["Our DFT code, r²SCAN single point with Bader charges (6 atoms, 792 k-points): 25 s on 4 vCPUs (AMD EPYC)."]}}